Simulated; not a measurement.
{"formula": "MnAu4In", "space_group": "P4/mmm", "property": "plasma frequency and Fermi velocity", "method": {"name": "r²SCAN", "program": "The DFT code and BoltzTraP2 26.3.1", "known_error": "In our tests on 28 metals, its plasma frequencies missed the measured ones by 13% in the median and were mostly too high, most of all in the magnets Fe and FeSn, at 1.7 and 2.6 times the measured."}, "notes": ["BoltzTraP2 interpolated the bands from 630 irreducible k-points. The sums over the Fermi surface are at 300 K, without spin–orbit coupling. The plasma frequency is Drude's, unscreened. All electrons are taken to have one mean free path λ, which isn't calculated. Correlations that make electrons heavier are left out.", "These are the figures of the magnetic order that is given, and can change much with that order.", "The remaining notes are on the crystal's structure and ground state.", "r²SCAN can give a metal moments that are too large, or that the real one lacks, and can choose the wrong order."], "caution": "The crystal's structure or ground state is in some doubt; see the notes after the results.", "structure": {"cell": {"a": 3.541, "c": 8.624}, "sites": [["Mn", "1a", 0, 0, 0], ["Au", "2g", 0, 0, 0.3276], ["Au", "2h", 0.5, 0.5, 0.1584], ["In", "1d", 0.5, 0.5, 0.5]], "relaxed_in": "r²SCAN", "starting_structure": "a calculated one from the Alexandria database"}, "values": {"plasma_frequency_eV": 5.97, "rms_fermi_velocity_1e5_m_per_s": 9.25, "resistivity_times_mean_free_path_1e-16_ohm_m2": 13.8, "lowest_plasma_frequency_eV": 3.02, "highest_plasma_frequency_eV": 6.99, "resistivity_times_mean_free_path_along_best_axis_1e-16_ohm_m2": 10.2, "resistivity_times_mean_free_path_along_worst_axis_1e-16_ohm_m2": 47.7}, "ground_state": {"method": "r²SCAN", "program": "dft", "energy_above_hull_meV_per_atom": 38, "magnetic_order": "antiferromagnetic"}, "notes_on_the_results": {"notes": ["The plasma frequency is 6.99 eV in the ab plane and 3.02 along c, with a root mean square of 5.97. On their own k-mesh, these sums have 0.29 states per eV and atom at the Fermi level.", "The resistivity times λ is 10.2 × 10⁻¹⁶ Ω m² in the ab plane and 47.7 along c, with a harmonic mean of 13.8.", "The remaining notes are on the crystal's structure and ground state.", "Against the structure on which the magnetic orders were first compared, the lowest one's relaxation strains the crystal by up to 2.4%."]}, "run_times": {"this_property": ["r²SCAN single point with band energies, 8 runs (12 atoms, 392 k-points, spin-polarised): from 13 s (bands at 45 k-points) to 50 s (bands at 320 k-points) on 16 vCPUs (AMD EPYC), summing to 5.0 min.", "BoltzTraP2, band interpolation and Boltzmann transport, 4 runs (12 atoms): from 15 s (12 bands, 45 irreducible k-points) to 24 s (14 bands, 255 irreducible k-points) on 4 vCPUs (Intel Xeon), summing to 79 s.", "Together these used 86 vCPU-minutes."]}}